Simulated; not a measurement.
{"formula": "MgB4", "space_group": "Pnma", "property": "barrier to an atom's migration", "of": {"atom": "Mg", "mechanism": "vacancy", "path": "the easiest"}, "method": {"name": "HSE06 in a supercell, on paths from nudged elastic bands in the learned potential PET-MAD", "program": "The DFT code, with UPET 0.3.1 and ASE 3.30 for the paths", "known_error": "In our tests on 21 barriers of charged defects in insulators, nearly all of them vacancies, HSE06 missed the measured one by 0.16 eV on average and was too low in 17, where r²SCAN missed by 0.13 eV; none of those defects was neutral."}, "notes": ["The barrier is the least energy, above the lowest form of one isolated vacancy, at which the hops that were found join into an endless path. The energy to make the vacancy, its binding to other defects, and zero-point motion are left out.", "The potential's own values come from structures that the learned potential PET-MAD relaxed and DFT didn't. The potential was trained on r²SCAN.", "HSE06 samples the supercell's whole zone with a mesh of 9 k-points.", "For such a defect a potential can be much farther from DFT than for a simple ion in a salt.", "Fixed settings of the search for hops, unless a run says otherwise: BFGS relaxes the defect's forms to 0.015 eV/Å or for 150 steps, whichever comes first. A band starts with 5 to 9 images between its ends, and has springs of 1 eV/Å² and the improved tangent. FIRE moves it to 0.3 eV/Å or for 25 steps, and then, with its top image climbing and looser limits for the others, to 0.04 eV/Å or for 80 steps. A band that passes a resting place is split there. A top image that hasn't settled is then moved on its own, by BFGS. A hop is given up if its ends relax to other places, if over 0.12 eV/Å is left on its top image, or if an atom jumps over 2.2 Å between images. In a larger cell BFGS relaxes each form and saddle to 0.01 eV/Å or for 110 steps, with a saddle kept from moving along its band. Any band still running 120 minutes into the search is stopped, and so is any relaxation at 180 minutes.", "Fixed settings of DFT's correction of a hop: it takes up to 10 quasi-Newton steps, which start from the potential's force constants and move no atom over 0.2 Å. They end once the next is predicted to change the energy by under 0.02 eV, or 0.06 after the last that is allowed, and that change is added. A saddle whose first forces reach 0.15 eV/Å (rms) is also tested by a step off it, if any step is left. HSE06 takes its own such steps after the semilocal functional's, from that one's geometry and force constants wherever it has settled the cell."], "caution": "Some of these results are doubtful; see the notes after them.", "values": {"barrier_eV": 0.55, "path_crosses_the_crystal": "along a", "hops_calculated_in_DFT": [{"between": "two Mg sites", "length_Å": 3.2, "direction": "in the ac plane", "saddle_above_the_lowest_form_eV": 0.55}, {"between": "two Mg sites", "length_Å": 3.04, "saddle_above_the_lowest_form_eV": 0.77}], "neighbours_of_the_moving_atom": {"at_the_limiting_saddle": "8 B at 2.18 to 2.37 Å", "nearest_other_atom_there": "B at 2.72 Å", "nearest_B_there_had_they_not_moved": "2.11 to 2.37 Å", "nearest_B_when_it_is_on_its_lattice_site": "11 at 2.36 to 2.75 Å"}, "by_the_learned_potential_alone": {"barrier_without_size_correction_eV": 0.76, "energies_along_the_limiting_hop_without_size_correction_eV": [0.0, 0.35, 0.76, 0.62, 0.3, 0.09, 0.0], "limiting_hop_bows_by_Å": 0.3}}, "structure": {"cell": {"a": 5.484, "b": 4.38, "c": 7.398}, "sites": [["Mg", "4c", 0.0431, 0.25, 0.1387], ["B", "4c", 0.0521, 0.25, 0.6478], ["B", "4c", 0.2214, 0.25, 0.8477], ["B", "8d", 0.1328, 0.0581, 0.4372]], "relaxed_in": "r²SCAN", "starting_structure": "a measured one from the Crystallography Open Database"}, "ground_state": {"method": "r²SCAN", "program": "dft", "energy_above_hull_meV_per_atom": 0, "magnetic_order": "none"}, "notes_on_the_results": {"notes": ["The supercell has 80 atoms and repeats every 9.2 Å, with the crystal's lattice held. The supercell is neutral, but its vacancy may pass charge to the crystal's bands, and a real one may be charged. The lattice is r²SCAN's, and HSE06's own could give another barrier.", "The barrier isn't corrected for the strain between the defect and its periodic copies, which is often worth 0.1 eV. The potential's correction, from a cell of 320 atoms (14.8 Å), wasn't applied, since the potential is too far from HSE06 here.", "For comparison, r²SCAN by the DFT code puts the limiting saddle 0.52 eV above the same form of the vacancy, in the same supercell, where HSE06 has 0.55.", "With the vacancy at rest the supercell has an empty level that doesn't lie clearly above the crystal's valence band, so the vacancy itself may be charged. A band's carriers are described poorly by so few k-points, which can shift the barrier.", "The supercell's net moment is 0.4 μB with the vacancy at rest, and 0.4 at the saddle. Each was started from one pattern of spins, and other states of the spins or orbitals, which weren't searched, could shift the barrier.", "On the vacancy and the saddle as r²SCAN had relaxed them, HSE06 found forces of 0.08 and 0.08 eV/Å (rms), so small that the gain from relaxing was only estimated.", "HSE06's barrier was sought only for the easiest path. In the semilocal functional, the easiest path takes 0.52 eV, and joining hops into one network in all three directions takes 0.78 eV, by a calculation that rests partly on structures which only the potential relaxed.", "In the supercell the potential has 0.76 eV for the saddle that limits its own easiest path, and on the same structures, with no atom moved, a second potential, PET-OMat, has 0.77 eV.", "The search follows a limited number of forms and hops, and can miss a lower path. Of 3 candidate hops, 2 were followed to a saddle.", "The remaining notes are on the crystal's structure and ground state.", "In r²SCAN, a gap as narrow as this crystal's is often half the real one, or less."]}, "run_times": {"this_property": ["HSE06 single point (20 atoms, 54 k-points): 12 s on 16 vCPUs (AMD EPYC).", "r²SCAN single point (20 atoms, 54 k-points): 3 s on 4 vCPUs (AMD EPYC).", "r²SCAN single point, 8 runs (79 atoms, 9 k-points, spin-polarised): 15 to 30 s each on 16 vCPUs (AMD EPYC), summing to 3.1 min.", "The learned potential PET-MAD, relaxations and nudged elastic bands for a vacancy's hops (79 atoms, at least 2 paths, minima and saddles relaxed again with 319 atoms): 92 s on 16 vCPUs (AMD EPYC).", "The learned potential PET-MAD, finite-difference Hessian to precondition DFT's steps, 3 runs (79 atoms): 47 to 59 s each on 4 vCPUs (Intel Xeon), summing to 2.7 min.", "HSE06 single point, 3 runs (79 atoms, 9 k-points, spin-polarised): 20 to 53 min each on 16 vCPUs (AMD EPYC), summing to 96 min.", "Together these used 27 vCPU-hours."]}}